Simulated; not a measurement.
{"formula": "LiGaF4", "space_group": "Cmmm", "property": "effective masses", "method": {"name": "r²SCAN without spin–orbit coupling or phonons, as the bare bands' conductivity masses, averaged over each edge's carriers at 300 K", "program": "The DFT code and BoltzTraP2 26.3.1", "known_error": "We have no test on bands as narrow as its holes', whose masses depend strongly on the functional, and whose real carriers often hop as small polarons, while in our tests the electrons' masses of 12 semiconductors were 8% off HSE06's."}, "notes": ["A carrier's mass is the harmonic mean over directions.", "The distance to the next band is the least at one k-point, among the states within 0.1 eV of the edge.", "The remaining notes are on the crystal's structure and ground state.", "The gap of a halide in r²SCAN is typically 25 to 35% too narrow, by our tests."], "structure": {"cell": {"a": 6.279, "b": 6.667, "c": 2.981}, "sites": [["Li", "2a", 0, 0, 0], ["Ga", "2c", 0.5, 0, 0.5], ["F", "4h", 0.2085, 0, 0.5], ["F", "4i", 0, 0.3125, 0]], "relaxed_in": "r²SCAN", "starting_structure": "a calculated one, made by putting other elements into a structure from the Materials Project or the Crystallography Open Database and relaxing it with the learned potential PET-OMat"}, "values": {"electron_mass_mₑ": 0.64, "electron_masses_by_direction_mₑ": {"along c": 0.55, "along a": 0.64, "along b": 0.79}, "electron_density_of_states_mass_mₑ": 0.64, "effective_density_of_conduction_states_at_300_K_per_cm3": 1.3e+19, "conduction_bottom_at": "Γ", "distance_to_the_next_conduction_band_eV": 4.38, "hole_mass_mₑ": 4.0, "hole_masses_by_direction_mₑ": {"along a": 3.1, "along c": 4.2, "along b": 5.2}, "hole_density_of_states_mass_mₑ": 3.7, "effective_density_of_valence_states_at_300_K_per_cm3": 1.8e+20, "valence_top_at": "Γ", "distance_to_the_next_valence_band_eV": 0.22}, "ground_state": {"method": "r²SCAN", "program": "dft", "energy_above_hull_meV_per_atom": 8, "magnetic_order": "none"}, "notes_on_the_results": {"notes": ["The remaining notes are on the crystal's structure and ground state.", "The crystal lies 8 meV per atom above another structure of this formula, one built by analogy with a form of LiCuF₄, in space group P2_1/c."]}, "run_times": {"this_property": ["r²SCAN single point with band energies, 5 runs (6 atoms, 144 k-points): from 5 s (bands at 155 k-points) to 19 s (bands at 125 k-points) on 4 vCPUs (Intel Xeon), summing to 47 s.", "BoltzTraP2, band interpolation and Boltzmann transport (6 atoms, 5 bands, 358 irreducible k-points): 12 s on 4 vCPUs (AMD EPYC).", "Together these used 3.9 vCPU-minutes."]}}